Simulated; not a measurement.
{"film": "Co", "face": "Co(0001)", "precursor": "Co(CH2CHCH2)(CO)3", "co_reactants": ["chd"], "abbreviations": {"chd": "1,3-cyclohexadiene, C6H8", "C6H6": "benzene, C6H6"}, "about": "A calculated cycle of thermal atomic layer deposition (ALD), in growth on one face of the film itself, so it says nothing of nucleation on another material. Its values are calculated, and use a measurement only where they say so. The precursor and the process may never have been tried, and volatility wasn't calculated. * marks an adsorbed species, (g) a gas and (s) a solid. Formulas show which atoms are joined, and no multiple bonds.", "caveat": "In rev-vdW-DF2's tests of this slab with Cl, CO and an adatom, a finer k-mesh than the energies' moved an energy of adsorption by up to 0.02 eV (1.2%), a wider cell (where the site was the same) by 0.01 eV (0.7%), and more held layers by 0.02 eV (0.9%), where the percentages are of those energies' mean size. r²SCAN+rVV10 makes the clean slab a stronger magnet than rev-vdW-DF2 does (1.80 μB an atom against 1.67), and can stand apart on it: counted from CH₄ and H₂, it puts a C atom 0.67 eV higher, against at most 0.13 on the pure metals without spin.", "series": ["Thermal ALD on Co(0001) with chd, in which the metal's precursor changes", "Thermal ALD on Co(0001) from Co(CH2CHCH2)(CO)3, in which the co-reactant changes", "Thermal ALD from Co(CH2CHCH2)(CO)3 and chd, in which the film or its face changes"], "conditions": "Co(CH2CHCH2)(CO)3 at 10 Pa for 2 s, then chd at 100 Pa for 10 s, each followed by 5 s in vacuum.", "method": {"slab": "The slab was cut from the crystal at rev-vdW-DF2's lattice (a = 2.478, c = 4.003 Å), and is 6.0 Å thick, with its lowest 50% of atoms held. It's a magnet in rev-vdW-DF2, with up to 1.7 μB on an atom, and the learned potentials that proposed its structures take no spin.", "dft": "Plane-wave PAW DFT in our DFT code. Each adsorbed fragment and each step was calculated alone on a slab about 11 to 14 Å wide. Learned potentials proposed poses and paths, and rev-vdW-DF2 gave the structures and the adsorbates' harmonic vibrations. r²SCAN+rVV10, optB88-vdW and RPBE are single points on those. optB88-vdW is close kin to rev-vdW-DF2, so their agreement shows little. RPBE has no dispersion, and can leave a molecule unbound on those structures, which acts as a false barrier to its landing, so its kinetics means little for bulky precursors.", "network": "The steps were listed by rule: the loss of each ligand, the scissions of small fragments, chosen transfers of H and of ligands, and the ways to volatile products. A step outside that list may be faster. A metal complex or silane that any of our cycles doses is taken only in the pose in which it lands, even where a step makes it on the face. Some have a form that is lower by 0.2 to about 2 eV, so such a step can be far too slow. A larger ligand breaks down only by the one or two routes that a rough search with the learned potential PET-MAD found easiest, and takes H in one order. That choice matters: for one Ru precursor, adding other cycles' carbon fragments cut the growth 7 to 600 times, and the precursor's own deposition thousands of times.", "rates": "Harmonic transition-state theory, on the adsorbates' own modes less a saddle's lowest, with those under 50 cm⁻¹ raised to that, and ideal gases with their full entropy. There's no tunnelling, and equivalent paths count once. Diffusion and a molecule's landing in its adsorbed state are assumed to have no barrier. An atom joins or leaves a solid, with no barrier, as a bare adatom. On a flat face a lone one usually lies well above the solid, so the last ligand may leave more easily at a real step or island. A metal atom can also do so with one of the face's O, as at a kink, and in a further run with one halogen. Either can give etching, which may or may not be real. Where DFT's layers of a compound film's own elements, or of Al or Zn, gather into islands, atoms also pass straight between those and the solids, which can speed etching as well as growth, though a step's values are a lone adatom's. Other atoms first have to leave theirs.", "simulation": "Our own mean-field rate equations, with 15 sites a nm² and nothing fitted to measurements, ran from the clean face for up to 100 cycles. Residues can go on building up for thousands, so even a growth that isn't marked as still changing may later fall, or stop. By-products never return, one with a metal, Si or B but no C or H leaves no faster than its vapour pressure in that functional allows (where it isn't also a reactant, and the calculated solids and 100 Pa of O2 can make it up; RPBE's is often many powers of ten above the others', and can give false etching), and the face keeps its structure. In a cycle, residues stay on top and block the face, and a solid that their chemical potentials favour is only noted. The precursor was also run by itself, on the steps that all its cycles on this face share, and once more with its metal's carbides, nitrides, oxides and phosphides free to grow and one atomic layer of the film within reach. Any carbon of its own can also become graphite, with no barrier, in a third such run, and in no other. In those three its own O, and its N except on a nitride, are crowded as its other fragments are. No other solid has a surface of its own, so the model can miss the growth of an oxide that ends a real window. The cycles ended sooner only where they repeated exactly, or were very slow to integrate. Any others are marked as still changing if their deposit varied by over 5% plus 0.005 atoms a nm² in the last 30, unless they swing. A swing's mean can depend on the time steps. Bare foreign adatoms that are under 1e-20 a site name no solid, unless the face also holds islands of them, or bare carbon chains.", "crowding": "A fragment's binding weakens as in DFT's layers of it, or of one with the same two or more atoms other than H, and steeply beyond the densest, which a small cell can make too sharp for a large ligand. Any other, and NH3, is raised by the layer's spreading pressure times its van der Waals footprint, and if it's volatile by at most its binding. Any attraction in DFT's layers is left out, unless single atoms gather into islands. A gas with a calculated vapour pressure counts as volatile above 1e-4 Pa, a sharp switch that can itself start or stop the growth. Only this cycle's own layers lend their curves, so another cycle on this face may crowd the same fragment differently. A molecule that may lie on top of the layer takes almost no room, so one that evaporates slowly can pile up past a layer. A metal complex's saddle is raised as its reactants are, and any other by the mean of its two sides. There are no hydrogen bonds between unlike species, so NH3 and H2O are hindered too much. In 5678 of our rev-vdW-DF2 calculations of a fragment or a saddle in a layer of another, made after this rule was chosen, the mean rise was 0.52 eV, and 0.80 eV by this rule, whose mean error was 0.50 eV (77% of the rises' mean size). 40% of those layers were of O, CO, Cl or F, and 75% on pure metals. A full layer can jam, since a step's products need their whole size in it, which can give a false lack of growth. Growth can be very sensitive to those sizes: making one residue 7% smaller cut one cycle's a hundredfold, and giving fragments that differ only in H their own sizes, in place of one, moved some onsets by over 200 K, in several functionals alike. The model also assumes that H crowds only H, that bare metal atoms crowd only each other, that a co-reactant's own O, N, halogen, Si, B, Al or Zn species crowd only each other (but for O beside a halide or oxide precursor), and that all the rest crowd each other. In DFT's layers those groups do crowd each other. The assumption stands in for a real layer's defects and for reactions on top of it, so the groups' amounts can add up to more than a real face holds. One further run has a single group. Where a layer was calculated in two cells, and its lone fragment binds more strongly in the wider one than in the narrower, that gain is left out, as is any smaller repulsion."}, "checks_against_measurements": ["This model missed our pass mark against published processes (70% of each outcome right, and temperatures within 50 K, better than guessing their median and 75% in order). So did an earlier version, whose cases guided its changes. It ran at its own doses, on flat faces, and is fitted to no case, but wasn't built blind to any. Growth counted, self-limited or not, at any temperature that the paper tried, unless one foreign solid stayed favoured. The figures are rev-vdW-DF2's. Its new cases are too few for a pass. Of 6 processes that grew the metal, it grew it in 3, but all of those are just old cases with one more dose. In 6 that grew an oxide or a nitride, it grew no metal, but nothing else either. For 7 precursors, its temperatures of decomposition were a mean 219 K from the published ones (42% of the absolute temperature; +162 K with its sign), or 120 K (23%; +40 K) if their carbon can become graphite, against 85 K for guessing their median. Many of the published ones are only upper bounds, and one is disputed. On the old cases, which are no test of the changes, it grew the metal in 19 of the 24 that did (RPBE in 4, and rev-vdW-DF2 in 2 if every adsorbate crowds every other), and wrongly in 3 of the 11 that didn't. It was off by 78 K (16%; +58 K) in 18 lowest reported temperatures of growth, against 47 K for guessing, and by 267 K (50%; +255 K) in 8 of decomposition, or 126 K (24%; +37 K) with graphite, against 86 K. Temperatures outside 50 to 650 °C count as those ends, and without graphite 9 of the 15 precursors didn't decompose below 650 °C. Most of the processes that grew the metal burn the ligands of Ru, Rh or Ir, and none confirms the model's growth from a chloride, or of a silicide or an aluminide.", "The model also missed our pass mark on published processes for Co, Cu, Ni, Pt, W and four nitrides, with no silicide or aluminide among them. They were listed beforehand, but the model was then changed after runs on closely related cycles, and a few weren't calculated. In rev-vdW-DF2 it grew the metal in 13 of 15 that did (7 if every adsorbate crowds every other, and 4 in RPBE), though two of those were only a Cu precursor's own decomposition. The count stayed at 13 until more of nitrogen's steps were added, which made it 14, but that came after these results had been seen, so the gain is no test. It grew the metal in just 2 of 12 more that had been set aside as poorer tests. It grew a conducting nitride in 2 of 10 that did, and only from 450 °C. Of 28 that gave an oxide, another nitride or nothing, it wrongly grew the conductor in 11 (4 with that crowding), and nothing in 14. With O₂ or O₃ as the only co-reactant, all 12 processes of Co, Cu, Ni and W really gave oxides, but it gave the metal in 7. It was off by a mean 122 K (23% of the absolute temperature; +89 K with its sign) in 11 lowest reported temperatures of growth, most of all on the nitrides, against 79 K for guessing their median. In 11 temperatures of decomposition, many only bounds and none on Cu or Ni, it was off by 264 K (51%; +264 K), or 135 K (26%; +84 K) with graphite, against 66 K. Those figures count as 650 °C the 2 that didn't grow below that, and the 7 that didn't decompose (1 with graphite).", "Against the tabulated enthalpies of 26 whole reactions of 12 precursors (halides, carbonyls and RuO₄), for each molecule of precursor, the mean absolute error was 1.57 eV (47% of the mean size) in rev-vdW-DF2, 1.59 (47%) in r²SCAN+rVV10, 1.94 (57%) in optB88-vdW and 1.76 (52%) in RPBE. Every one was too far uphill in every method, so the methods' spread doesn't show this error. VASP repeated three of them in all but RPBE, and was a further 0.05 to 0.36 eV uphill (2% to 13% of the error). In rev-vdW-DF2, 93 differences between them of over 0.3 eV (5.1 on average) were 15% off, and 95% had the right sign. So rev-vdW-DF2 missed our pass mark (0.5 eV and 15%). For 3 that burn two precursors' ligands, the mean absolute error was 5.53 eV (8.9% of the mean size) in rev-vdW-DF2, 4.46 (7.1%) in r²SCAN+rVV10, 5.67 (9.1%) in optB88-vdW and 4.88 (7.8%) in RPBE. So rev-vdW-DF2 missed our pass mark (the same).", "Against 15 barriers of small molecules on Ru, Rh, Ir and NiAl, derived from measurements (three are those of functionals that match molecular beams, one of them RPBE), the mean absolute error was 0.41 eV (46% of the mean size) in rev-vdW-DF2, 0.50 (55%) in r²SCAN+rVV10, 0.35 (39%) in optB88-vdW and 0.16 (18%) in RPBE. On average rev-vdW-DF2 put the 7 from the gas 0.56 eV (77%) too low, the 5 splittings on the surface 0.29 eV (31%) too low and the 3 recombinations 0.28 eV (22%) too high. In rev-vdW-DF2, 29 differences between them of over 0.2 eV (0.87 on average) were 58% off, and 86% had the right sign. So rev-vdW-DF2 missed our pass mark (0.2 eV and 25%, with differences under 50% off and 85% right in sign). RPBE met it. Trends between faces are barely tested. No measured case had a halogen, a precursor or a large ligand, or was on Mo or a silicide.", "Against 9 binding energies of H, O and small molecules on Ru, Rh and Ir, derived from measurements, the mean absolute error was 0.33 eV (29% of the mean size) in rev-vdW-DF2, 0.49 (43%) in r²SCAN+rVV10, 0.33 (29%) in optB88-vdW and 0.29 (25%) in RPBE. In rev-vdW-DF2, all of them were too strong. RPBE's error is mostly that of NH₃ and two alkanes, which it binds too weakly or not at all. In rev-vdW-DF2, 7 differences between them of over 0.2 eV (0.61 on average) were 25% off, and 100% had the right sign. So rev-vdW-DF2 missed our pass mark (0.2 eV and 25%, with differences under 50% off and 85% right in sign). Trends between faces are barely tested. No measured case had a halogen, a precursor or a large ligand, or was on Mo or a compound."], "this_network": {"fragments": 79, "steps": {"with a saddle": 110, "with no saddle on their lowest proposed path": 3, "with an estimated top": 1}, "layers": 11}, "how_steps_are_given": "Each functional's list is the reaction energy and the barrier (electronic, in eV), and log10 of the rate constant per second at 200, 300 and 400 °C. All are for the bare face, and count from reactants that lie apart, so crowding changes them. A rate is the constant times each reactant's coverage, and a landing's is for one site at its dose's pressure. The bonds and the prefactor are rev-vdW-DF2's, and the prefactor goes with the electronic barrier at 300 °C. The lists of fastest steps rank only scissions, chosen transfers and desorption, and not additions or most other reverse steps, which may be faster.", "cycle": {"simulation": "rev-vdW-DF2's at 150 °C", "outcome": "self-limited growth, with solid C favoured", "its last cycle's balance for each Co atom, to two figures, without traces but with side reactions, which an endless supply of gas can make huge": "Co(CH2CHCH2)(CO)3(g) + 6.4e+07 chd(g) → Co(s) + 29 cyclo[CH2CH2CH2CH2CHCH](g) + 6.4e+07 C6H6(g) + 0.049 CH2CCH2(g) + 0.54 C2H4(g) + 3 CO(g) + 6.4e+07 H2(g)", "route": "One closed route along that cycle's net flows, for one unit of Co. Others run beside it, so its net reaction needn't be the balance.", "net": {"reaction": "Co(CH2CHCH2)(CO)3(g) + 1/4 chd(g) → Co(s) + 3/4 C6H6(g) + 3 CO(g) + 5/4 H2(g)", "electronic energy, and free energy at 200, 300 and 400 °C with each gas at 1 bar, in eV": {"rev-vdW-DF2": [2.34, -0.38, -0.87, -1.35], "r²SCAN+rVV10": [2.39, -0.33, -0.81, -1.29], "optB88-vdW": [2.24, -0.48, -0.96, -1.44], "RPBE": [1.97, -0.75, -1.24, -1.72]}, "agreement": "The functionals agree on the sign at 300 °C, where they differ by up to 0.43 eV, or 44% of its mean size.", "by_other_methods": {"about": "Enthalpy at 298 K, partly from measurement. The gases and the solid's free atoms are in each method, in Gaussians, with rev-vdW-DF2's vibrations. The atoms condense by their elements' measured enthalpies of sublimation (CRC Handbook, 2000), and a compound forms from its elements in rev-vdW-DF2. It has no spin–orbit coupling, whose lowering of a heavy atom would put deposition further downhill. No rate or simulation uses it. Against the tabulated enthalpies of 12 reductions of gaseous halides and oxides by H₂, the mean absolute error was 0.46 eV (20% of the mean size) in ωB97M-V, 0.55 (23%) in ωB97M(2) and 0.35 (15%) in CCSD(T). So ωB97M-V missed our pass mark (0.5 eV and 15%). On the 26 reactions by which the slabs' methods were checked, the mean absolute error was 0.72 eV (21% of the mean size) in ωB97M-V, 0.85 (25%) in ωB97M(2) and 0.32 (9.4%) in CCSD(T). On the 3 that burn ligands, the mean absolute error was 1.68 eV (2.7% of the mean size) in ωB97M-V, 1.68 (2.7%) in ωB97M(2) and 0.32 (2.1%) in CCSD(T) (on the 1 that gave a value). No scored case had Rh or Ir. The double hybrid ωB97M(2) can break down on Ni and Co complexes: it gives 4.0 eV for Ni(CO)4 → Ni + 4 CO, over twice CCSD(T)'s 1.9. No scored case had Co.", "enthalpy_at_25_°C_eV": {"ωB97M-V": -0.23, "ωB97M(2)": 3.51}}}, "doses": [{"dose": "Co(CH2CHCH2)(CO)3", "sum": "Co(CH2CHCH2)(CO)3(g) + 3/2 CCHCHC* + 1/2 CCHCC* → Co(s) + CCHCHCCHC* + CHCCHCHC* + 3 CO(g) + 5/4 H2(g)", "steps": [{"step": "Co(CH2CHCH2)(CO)3(g) → Co(CH2CHCH2)(CO)3*", "rev-vdW-DF2": [-2.64, 0.0, 3.8, 3.7, 3.7], "r²SCAN+rVV10": [-2.75, 0.0, 3.8, 3.7, 3.7], "optB88-vdW": [-2.46, 0.0, 3.8, 3.7, 3.7], "RPBE": [0.0, 0.7, 0.2, -0.1]}, {"step": "Co(CH2CHCH2)(CO)3* → Co(CH2CHCH2)(CO)2* + CO*", "rev-vdW-DF2": [-0.52, 10.9, 11.2, 11.4], "r²SCAN+rVV10": [-0.36, 0.26, 9.8, 10.3, 10.6], "optB88-vdW": [-0.48, 0.13, 11.1, 11.4, 11.6], "RPBE": [-0.55, 0.13, 11.1, 11.3, 11.5], "bonds_at_the_saddle": "Co–O 2.21 Å", "log10_prefactor": 12.5}, {"step": "Co(CH2CHCH2)(CO)2* → Co(CH2CHCH2)(CO)* + CO*", "rev-vdW-DF2": [0.0, 0.27, 10.7, 11.2, 11.6], "r²SCAN+rVV10": [0.0, 13.0, 13.1, 13.1], "optB88-vdW": [0.01, 0.27, 10.7, 11.2, 11.5], "RPBE": [-0.12, 0.27, 10.7, 11.2, 11.5], "bonds_at_the_saddle": "Co–O 2.43 Å", "log10_prefactor": 13.6}, {"step": "Co(CH2CHCH2)(CO)* → Co(CH2CHCH2)* + CO*", "rev-vdW-DF2": [0.12, 0.13, 11.1, 11.4, 11.6], "r²SCAN+rVV10": [0.24, 0.26, 9.7, 10.2, 10.6], "optB88-vdW": [0.09, 0.1, 11.5, 11.6, 11.8], "RPBE": [0.06, 0.12, 11.2, 11.5, 11.6], "bonds_at_the_saddle": "Co–C 2.34 Å", "log10_prefactor": 12.5}, {"step": "Co(CH2CHCH2)* → Co* + CH2CHCH2*", "note": "Its lowest proposed path had no saddle. Any further barrier is the height of a pose on that path over the lowest one.", "rev-vdW-DF2": [-0.21, 10.1, 10.5, 10.7], "r²SCAN+rVV10": [-0.4, 0.33, 9.0, 9.5, 9.9], "optB88-vdW": [-0.12, 0.33, 9.0, 9.5, 9.9], "RPBE": [-0.05, 0.55, 6.6, 7.6, 8.2], "log10_prefactor": 12.4}, {"step": "CH2CHCH2* → CH2CHCH* + H*", "rev-vdW-DF2": [0.0, 0.5, 9.0, 9.7, 10.2], "r²SCAN+rVV10": [0.09, 0.7, 6.8, 7.9, 8.7], "optB88-vdW": [0.04, 0.55, 8.4, 9.2, 9.8], "RPBE": [0.08, 0.61, 7.8, 8.7, 9.4], "bonds_at_the_saddle": "C–H 1.69 Å", "log10_prefactor": 14.1}, {"step": "CH2CHCH* → CHCHCH* + H*", "rev-vdW-DF2": [-0.1, 0.41, 10.0, 10.6, 11.0], "r²SCAN+rVV10": [0.04, 0.61, 7.8, 8.8, 9.5], "optB88-vdW": [-0.07, 0.44, 9.6, 10.3, 10.7], "RPBE": [0.01, 0.51, 8.9, 9.7, 10.3], "bonds_at_the_saddle": "C–H 1.65 Å", "log10_prefactor": 14.2}, {"step": "CHCHCH* → C2H2* + CH*", "note": "Its top is the highest of several saddles.", "rev-vdW-DF2": [-0.31, 0.64, 6.6, 7.7, 8.5], "r²SCAN+rVV10": [-0.07, 0.91, 3.7, 5.4, 6.5], "optB88-vdW": [-0.28, 0.7, 5.9, 7.2, 8.1], "RPBE": [-0.24, 0.73, 5.6, 6.9, 7.9], "bonds_at_the_saddle": "C–C 1.97 Å", "log10_prefactor": 13.3}, {"step": "C2H2* → CHC* + H*", "rev-vdW-DF2": [0.25, 0.93, 4.7, 6.3, 7.4], "r²SCAN+rVV10": [0.32, 1.16, 2.3, 4.3, 5.7], "optB88-vdW": [0.28, 0.98, 4.3, 5.9, 7.1], "RPBE": [0.34, 1.07, 3.3, 5.2, 6.4], "bonds_at_the_saddle": "C–H 1.68 Å", "log10_prefactor": 14.5}, {"step": "CCHCC* + H* → CCHCHC*", "times": "1/2", "rev-vdW-DF2": [-0.38, 0.96, 2.7, 4.5, 5.8], "r²SCAN+rVV10": [0.0, 1.19, 0.2, 2.5, 4.0], "optB88-vdW": [-0.45, 0.98, 2.5, 4.4, 5.6], "RPBE": [-0.44, 0.99, 2.4, 4.3, 5.6], "bonds_at_the_saddle": "C–H 1.40 Å", "log10_prefactor": 13.0}, {"step": "CCHCHC* + CH* → CHCCHCHC*", "rev-vdW-DF2": [-0.38, 0.74, 5.2, 6.6, 7.6], "r²SCAN+rVV10": [-0.91, 0.48, 7.9, 8.9, 9.5], "optB88-vdW": [-0.42, 0.77, 4.9, 6.4, 7.4], "RPBE": [-0.63, 0.7, 5.6, 6.9, 7.9], "bonds_at_the_saddle": "C–C 1.89 Å", "log10_prefactor": 13.1}, {"step": "CCHCHC* + CHC* → CCHCHCCHC*", "rev-vdW-DF2": [-0.03, 0.94, 2.9, 4.6, 5.9], "r²SCAN+rVV10": [0.04, 1.01, 2.1, 4.0, 5.3], "optB88-vdW": [-0.05, 0.96, 2.6, 4.4, 5.7], "RPBE": [-0.03, 1.0, 2.2, 4.1, 5.4], "bonds_at_the_saddle": "C–C 2.04 Å", "log10_prefactor": 12.9}, {"step": "CO* → CO(g)", "times": "3", "rev-vdW-DF2": [1.79, 1.79, -2.8, 0.4, 2.6], "r²SCAN+rVV10": [1.69, 1.69, -1.8, 1.2, 3.3], "optB88-vdW": [1.71, 1.71, -2.0, 1.0, 3.2], "RPBE": [1.22, 1.22, 3.2, 5.3, 6.8], "log10_prefactor": 16.1}, {"step": "2 H* → H2*, with no saddle by assumption", "times": "5/4", "note": "Many starts of H2* fell apart as they relaxed on the learned potential PET-MAD, so the simulation lets it split and rejoin with no saddle, beside any path that has one. DFT didn't test that.", "reaction_energy_eV": {"rev-vdW-DF2": 0.81, "r²SCAN+rVV10": 0.94, "optB88-vdW": 0.78, "RPBE": 0.78}}, {"step": "H2* → H2(g)", "times": "5/4", "rev-vdW-DF2": [0.29, 0.29, 11.6, 12.0, 12.3], "r²SCAN+rVV10": [0.34, 0.34, 11.0, 11.6, 11.9], "optB88-vdW": [12.4, 12.7, 12.9], "RPBE": [0.02, 0.02, 13.0, 13.1, 13.1], "log10_prefactor": 14.6}, {"step": "Co* → Co(s)", "reaction_energy_eV": {"rev-vdW-DF2": -1.03, "r²SCAN+rVV10": -0.95, "optB88-vdW": -0.98, "RPBE": -0.94}}]}, {"dose": "chd", "sum": "1/4 chd(g) + CCHCHCCHC* + CHCCHCHC* → 3/4 C6H6(g) + 3/2 CCHCHC* + 1/2 CCHCC*", "steps": [{"step": "chd(g) → chd*", "times": "1/4", "rev-vdW-DF2": [-1.77, 0.0, 5.0, 4.9, 4.9], "r²SCAN+rVV10": [-1.9, 0.0, 5.0, 4.9, 4.9], "optB88-vdW": [-1.6, 0.0, 5.0, 4.9, 4.9], "RPBE": [0.02, 0.02, -0.1, 0.0, 0.1]}, {"step": "chd* → cyclo[CH2CHCHCHCHCH]* + H*", "times": "1/4", "rev-vdW-DF2": [-0.52, 0.12, 12.6, 12.7, 12.7], "r²SCAN+rVV10": [-0.55, 0.08, 13.0, 13.0, 13.0], "optB88-vdW": [-0.48, 0.2, 11.8, 12.0, 12.2], "RPBE": [-0.37, 0.25, 11.3, 11.6, 11.8], "bonds_at_the_saddle": "C–H 1.39 Å", "log10_prefactor": 13.8}, {"step": "cyclo[CH2CHCHCHCHCH]* → C6H6* + H*", "times": "1/4", "rev-vdW-DF2": [-0.63, 0.39, 10.5, 11.0, 11.4], "r²SCAN+rVV10": [-0.58, 0.49, 9.4, 10.1, 10.6], "optB88-vdW": [-0.56, 0.5, 9.3, 10.0, 10.5], "RPBE": [-0.47, 0.55, 8.7, 9.6, 10.1], "bonds_at_the_saddle": "C–H 1.39 Å", "log10_prefactor": 14.4}, {"step": "CCHCHCCHC* → CCHCHC* + CHC*", "times": "1/2", "rev-vdW-DF2": [0.03, 0.97, 3.6, 5.3, 6.6], "r²SCAN+rVV10": [-0.04, 0.97, 3.6, 5.4, 6.6], "optB88-vdW": [0.05, 1.01, 3.2, 5.0, 6.3], "RPBE": [0.03, 1.02, 3.0, 4.9, 6.2], "bonds_at_the_saddle": "C–C 2.04 Å", "log10_prefactor": 13.9}, {"step": "CHCCHCHC* → CCHCHC* + CH*", "rev-vdW-DF2": [0.38, 1.11, 1.6, 3.6, 5.0], "r²SCAN+rVV10": [0.91, 1.39, -1.3, 1.2, 3.0], "optB88-vdW": [0.42, 1.18, 0.9, 3.0, 4.5], "RPBE": [0.63, 1.33, -0.7, 1.7, 3.4], "bonds_at_the_saddle": "C–C 1.89 Å", "log10_prefactor": 13.4}, {"step": "2 CH* → C2H2*", "times": "1/2", "rev-vdW-DF2": [-0.46, 0.75, 5.1, 6.5, 7.5], "r²SCAN+rVV10": [-1.15, 0.46, 8.2, 9.0, 9.7], "optB88-vdW": [-0.42, 0.79, 4.6, 6.1, 7.2], "RPBE": [-0.56, 0.72, 5.3, 6.7, 7.7], "bonds_at_the_saddle": "C–C 1.89 Å", "log10_prefactor": 13.0}, {"step": "C6H6* → C6H6(g)", "times": "3/4", "rev-vdW-DF2": [1.63, 1.63, -1.2, 1.8, 3.9], "r²SCAN+rVV10": [1.61, 1.61, -1.0, 1.9, 4.0], "optB88-vdW": [1.41, 1.41, 1.1, 3.7, 5.5], "RPBE": [-0.24, 0.0, 13.0, 13.1, 13.1], "log10_prefactor": 16.1}, {"step": "CHC* → C2* + H*", "times": "1/2", "rev-vdW-DF2": [0.48, 1.22, 1.7, 3.8, 5.3], "r²SCAN+rVV10": [0.34, 1.28, 1.1, 3.3, 4.9], "optB88-vdW": [0.49, 1.25, 1.4, 3.5, 5.1], "RPBE": [0.53, 1.31, 0.8, 3.1, 4.7], "bonds_at_the_saddle": "C–H 1.69 Å", "log10_prefactor": 14.6}, {"step": "CHC* + C2* → CCHCC*", "times": "1/2", "rev-vdW-DF2": [-0.23, 0.95, 2.9, 4.7, 5.9], "r²SCAN+rVV10": [-0.07, 1.1, 1.3, 3.3, 4.8], "optB88-vdW": [-0.24, 0.97, 2.7, 4.5, 5.8], "RPBE": [-0.28, 0.98, 2.6, 4.4, 5.7], "bonds_at_the_saddle": "C–C 1.99 Å", "log10_prefactor": 13.0}, {"step": "CCHCHCCHC* + H* → CHCHCCHCHC*", "times": "1/2", "rev-vdW-DF2": [0.01, 0.5, 8.1, 9.0, 9.7], "r²SCAN+rVV10": [-0.18, 0.58, 7.2, 8.3, 9.0], "optB88-vdW": [-0.02, 0.51, 8.0, 8.9, 9.6], "RPBE": [-0.08, 0.52, 7.8, 8.8, 9.5], "bonds_at_the_saddle": "C–H 1.68 Å", "log10_prefactor": 13.4}, {"step": "CHCHCCHCHC* + H* → CHCHCHCHCHC*", "times": "1/2", "rev-vdW-DF2": [-0.05, 0.67, 6.3, 7.6, 8.5], "r²SCAN+rVV10": [-0.03, 0.72, 5.8, 7.2, 8.1], "optB88-vdW": [-0.13, 0.64, 6.7, 7.9, 8.8], "RPBE": [-0.15, 0.62, 6.9, 8.0, 8.9], "bonds_at_the_saddle": "C–H 1.57 Å", "log10_prefactor": 13.5}, {"step": "CHCHCHCHCHC* + H* → CHCHCHCHCHCH*", "times": "1/2", "rev-vdW-DF2": [0.04, 0.5, 8.1, 9.1, 9.7], "r²SCAN+rVV10": [-0.09, 0.59, 7.2, 8.3, 9.1], "optB88-vdW": [0.02, 0.51, 8.0, 9.0, 9.6], "RPBE": [-0.01, 0.52, 7.9, 8.9, 9.6], "bonds_at_the_saddle": "C–H 1.68 Å", "log10_prefactor": 13.5}, {"step": "CHCHCHCHCHCH* → C6H6*", "times": "1/2", "rev-vdW-DF2": [-0.56, 0.38, 8.8, 9.6, 10.1], "r²SCAN+rVV10": [-0.68, 0.32, 9.5, 10.1, 10.6], "optB88-vdW": [-0.63, 0.36, 9.1, 9.8, 10.3], "RPBE": [-0.7, 0.31, 9.6, 10.2, 10.6], "bonds_at_the_saddle": "C–C 2.01 Å", "log10_prefactor": 12.9}, {"step": "C2H2* + H* → CH2CH*", "times": "1/2", "rev-vdW-DF2": [0.77, 0.94, 2.6, 4.4, 5.7], "r²SCAN+rVV10": [0.94, 0.98, 2.2, 4.1, 5.4], "optB88-vdW": [0.68, 0.93, 2.7, 4.5, 5.8], "RPBE": [0.64, 0.89, 3.1, 4.8, 6.0], "bonds_at_the_saddle": "C–H 1.22 Å", "log10_prefactor": 12.7}, {"step": "CH2CH* → CH2C* + H*", "times": "1/2", "rev-vdW-DF2": [-0.31, 0.23, 11.5, 11.8, 12.0], "r²SCAN+rVV10": [-0.21, 0.42, 9.5, 10.2, 10.7], "optB88-vdW": [-0.3, 0.26, 11.2, 11.6, 11.8], "RPBE": [-0.27, 0.28, 10.9, 11.4, 11.7], "bonds_at_the_saddle": "C–H 1.60 Å", "log10_prefactor": 13.8}, {"step": "CH2C* → CHC* + H*", "times": "1/2", "rev-vdW-DF2": [-0.21, 0.66, 7.3, 8.3, 8.9], "r²SCAN+rVV10": [-0.42, 0.54, 8.5, 9.3, 9.8], "optB88-vdW": [-0.1, 0.79, 5.9, 7.1, 8.0], "RPBE": [-0.03, 0.85, 5.3, 6.6, 7.5], "bonds_at_the_saddle": "C–H 1.37 Å", "log10_prefactor": 14.0}]}]}, "competing_reactions": {"fastest_steps_of_each_reactant_and_ligand": {"Co(CH2CHCH2)(CO)3*": [{"step": "Co(CH2CHCH2)(CO)3* → Co(CH2CCH2)(CO)3* + H*, with no saddle by assumption", "note": "Many starts of Co(CH2CHCH2)(CO)3* fell apart as they relaxed on the learned potential PET-MAD, so the simulation lets it split and rejoin with no saddle, beside any path that has one. DFT didn't test that.", "reaction_energy_eV": {"rev-vdW-DF2": -0.31, "optB88-vdW": -0.15, "RPBE": 0.38}}, {"step": "Co(CH2CHCH2)(CO)3* → Co(CO)3* + CH2CHCH2*", "rev-vdW-DF2": [-0.56, 0.27, 10.9, 11.4, 11.7], "r²SCAN+rVV10": [-0.93, 0.14, 12.3, 12.5, 12.6], "optB88-vdW": [-0.45, 0.27, 11.0, 11.4, 11.7], "RPBE": [-0.43, 0.2, 11.7, 12.0, 12.2], "bonds_at_the_saddle": "Co–C 2.49 Å", "log10_prefactor": 13.7}, {"step": "Co(CH2CHCH2)(CO)3* → Co(CH2CHCH2)(CO)2* + CO*", "values": "as above"}, {"step": "Co(CH2CHCH2)(CO)3* → Co(CH2CHCH2)(CO)3(g)", "rev-vdW-DF2": [2.64, 2.64, -9.7, -4.7, -1.2], "r²SCAN+rVV10": [2.75, 2.75, -10.8, -5.7, -2.0], "optB88-vdW": [2.46, 2.46, -7.7, -3.1, 0.1], "RPBE": [13.0, 13.1, 13.1], "log10_prefactor": 18.5}], "chd*": [{"step": "chd* → cyclo[CH2CHCHCHCHCH]* + H*", "values": "as above"}, {"step": "chd* → cyclo[CCHCH2CH2CHCH]* + H*", "rev-vdW-DF2": [0.2, 0.65, 7.7, 8.7, 9.4], "r²SCAN+rVV10": [0.28, 0.76, 6.4, 7.7, 8.5], "optB88-vdW": [0.69, 7.2, 8.3, 9.1], "RPBE": [0.68, 7.3, 8.4, 9.1], "bonds_at_the_saddle": "C–H 1.70 Å", "log10_prefactor": 14.4}, {"step": "chd* → chd(g)", "rev-vdW-DF2": [1.77, 1.77, -1.0, 2.3, 4.5], "r²SCAN+rVV10": [1.9, 1.9, -2.4, 1.1, 3.6], "optB88-vdW": [1.6, 1.6, 0.7, 3.7, 5.8], "RPBE": [-0.02, 0.0, 13.0, 13.1, 13.1], "log10_prefactor": 17.8}], "CH2CHCH2*": [{"step": "CH2CHCH2* → CH2CHCH* + H*", "values": "as above"}], "CO*": [{"step": "CO* → CO(g)", "values": "as above"}, {"step": "CO* → C* + O*", "rev-vdW-DF2": [0.54, 2.28, -11.9, -7.7, -4.8], "r²SCAN+rVV10": [0.79, 2.39, -13.0, -8.7, -5.6], "optB88-vdW": [0.55, 2.31, -12.1, -7.9, -5.0], "RPBE": [0.97, 2.62, -15.5, -10.7, -7.3], "bonds_at_the_saddle": "C–O 1.80 Å", "log10_prefactor": 12.4}]}, "the_precursor_alone": {"about": "One dose and purge of the precursor on the clean face at 400 °C, in rev-vdW-DF2's simulation.", "gases_given_off_less_taken_up_per_nm2": {"CO(g)": 33, "H2(g)": 15, "Co(CH2CHCH2)(CO)3(g)": -11, "CH2CCH2(g)": 6.3, "C2H2(g)": 0.0054}, "left_on_each_nm2": {"C*": 14}, "one_of_its_routes": "Co(CH2CHCH2)(CO)3(g) → Co(s) + CH2CCH2(g) + 3 CO(g) + 1/2 H2(g)", "steps": [{"step": "Co(CH2CHCH2)(CO)3(g) → Co(CH2CHCH2)(CO)3*", "values": "as above"}, {"step": "Co(CH2CHCH2)(CO)3* → Co(CH2CCH2)(CO)3* + H*, with no saddle by assumption", "values": "as above"}, {"step": "Co(CH2CCH2)(CO)3* → Co(CH2CCH2)(CO)2* + CO*", "rev-vdW-DF2": [-0.13, 0.15, 11.8, 12.1, 12.2], "r²SCAN+rVV10": [0.06, 0.27, 10.5, 11.0, 11.3], "optB88-vdW": [-0.14, 0.14, 11.9, 12.1, 12.3], "RPBE": [-0.45, 0.03, 13.0, 13.0, 13.1], "bonds_at_the_saddle": "Co–O 2.70 Å", "log10_prefactor": 13.3}, {"step": "Co(CH2CCH2)(CO)2* → Co(CH2CCH2)(CO)* + CO*", "rev-vdW-DF2": [-0.26, 0.07, 12.2, 12.4, 12.5], "r²SCAN+rVV10": [-0.28, 0.06, 12.4, 12.5, 12.6], "optB88-vdW": [-0.28, 0.02, 12.8, 12.8, 12.9], "RPBE": [-0.43, 0.0, 13.0, 13.1, 13.1], "bonds_at_the_saddle": "Co–O 2.44 Å", "log10_prefactor": 13.0}, {"step": "Co(CH2CCH2)(CO)* → Co(CH2CCH2)* + CO*", "rev-vdW-DF2": [0.33, 0.49, 8.0, 9.0, 9.6], "r²SCAN+rVV10": [0.0, 0.41, 8.9, 9.7, 10.2], "optB88-vdW": [0.33, 0.44, 8.6, 9.4, 10.0], "RPBE": [0.21, 0.33, 9.7, 10.3, 10.8], "bonds_at_the_saddle": "Co–C 2.96 Å", "log10_prefactor": 13.3}, {"step": "Co(CH2CCH2)* → Co* + CH2CCH2*", "rev-vdW-DF2": [0.24, 0.43, 8.1, 9.0, 9.6], "r²SCAN+rVV10": [0.58, 0.69, 5.4, 6.7, 7.7], "optB88-vdW": [0.18, 0.37, 8.8, 9.5, 10.0], "RPBE": [0.12, 0.34, 9.2, 9.8, 10.3], "bonds_at_the_saddle": "Co–C 2.80 Å", "log10_prefactor": 12.8}, {"step": "CH2CCH2* → CH2CCH2(g)", "rev-vdW-DF2": [1.8, 1.8, -1.7, 1.6, 3.9], "r²SCAN+rVV10": [1.82, 1.82, -1.9, 1.4, 3.8], "optB88-vdW": [1.66, 1.66, -0.2, 2.8, 4.9], "RPBE": [0.64, 0.64, 10.8, 11.9, 12.6], "log10_prefactor": 17.5}, {"step": "CO* → CO(g)", "times": "3", "values": "as above"}, {"step": "2 H* → H2*, with no saddle by assumption", "times": "1/2", "values": "as above"}, {"step": "H2* → H2(g)", "times": "1/2", "values": "as above"}, {"step": "Co* → Co(s)", "values": "as above"}]}, "by_thermodynamics": {"about": "Each reactant's most favourable overall reaction by itself or with the film, whatever its rate, among the calculated solids and this network's gases, by rev-vdW-DF2's free energy at 300 °C.", "Co(CH2CHCH2)(CO)3": {"reaction": "Co(CH2CHCH2)(CO)3(g) → Co(s) + 13/4 C(s) + 3/2 CO2(g) + 5/4 CH4(g)", "electronic energy, and free energy at 200, 300 and 400 °C with each gas at 1 bar, in eV": {"rev-vdW-DF2": [-2.87, -3.62, -3.77, -3.91], "r²SCAN+rVV10": [-3.17, -3.92, -4.06, -4.2], "optB88-vdW": [-2.8, -3.55, -3.69, -3.83], "RPBE": [-2.43, -3.18, -3.33, -3.47]}, "agreement": "The functionals agree on the sign at 300 °C, where they differ by up to 0.73 eV, or 20% of its mean size."}, "chd": {"reaction": "chd(g) → 4 C(s) + 2 CH4(g)", "electronic energy, and free energy at 200, 300 and 400 °C with each gas at 1 bar, in eV": {"rev-vdW-DF2": [-2.61, -3.19, -3.29, -3.38], "r²SCAN+rVV10": [-2.76, -3.33, -3.44, -3.53], "optB88-vdW": [-2.65, -3.22, -3.32, -3.42], "RPBE": [-2.14, -2.71, -2.81, -2.91]}, "agreement": "The functionals agree on the sign at 300 °C, where they differ by up to 0.63 eV, or 20% of its mean size."}}, "decomposition_in_the_gas": {"method": "Single points in Gaussian bases in our DFT code, on PBE0-D3(BJ) structures, for the single steps that a search with the learned potential OrbMol-v2 found likeliest. Saddles have transition-state theory's rates, and bonds that break without one a ceiling, from rejoining at every collision. The rates are for 10 Pa of the vapour in 100 Pa of N2, and are forward ones alone, so less is lost where the products rejoin. Surfaces, chains and routes of several steps aren't counted, and can be far faster. Against 5 measured rates of silanes' and aluminium alkyls' eliminations at high pressure, the rates were off by a mean factor of 18.1 in ωB97M-V, 19.8 in PBE0-D3(BJ) and 86.0 in r²SCAN-D4. As free-energy barriers, in ωB97M-V, 8 differences between them of over 0.2 eV (0.68 on average) were 29% off, and 100% had the right sign. So ωB97M-V missed our pass mark (tenfold, with differences under 50% off and 85% right in sign). No transition metal's rate was checked, nor the slowing at low pressure. These rates aren't in the simulation.", "Co(CH2CHCH2)(CO)3": {"fastest_at_400_°C": "Co(CH2CHCH2)(CO)3 → Co(CH2CHCH2)(CO)2 + CO", "log10 of a ceiling on the calculated channels' forward rate per second at 200, 300 and 400 °C": {"ωB97M-V": [5.6, 6.3, 6.6], "PBE0-D3(BJ)": [4.8, 5.8, 6.3], "r²SCAN-D4": [3.1, 4.9, 5.8], "ωB97M(2)": [0.8, 3.6, 5.1], "CCSD(T)": [4.6, 5.7, 6.3]}}, "chd": {"fastest_at_400_°C": "chd → cyclo[CH2CHCHCHCHCH] + H", "doubts": ["A molecule with a ring or a multiple bond often falls apart fastest by a shift of hydrogen, a retro-ene step or its ring's opening, which the total lacks."], "log10 of a ceiling on the calculated channels' forward rate per second at 200, 300 and 400 °C": {"ωB97M-V": [-17.9, -11.9, -7.6], "PBE0-D3(BJ)": [-15.8, -10.2, -6.2], "r²SCAN-D4": [-14.8, -9.3, -5.4], "ωB97M(2)": [-18.4, -12.3, -7.9], "CCSD(T)": [-18.5, -12.3, -8.0]}}}}, "simulated_growth": {"about": "Simulated every 25 °C. Growth is the metal's atoms a nm² in the last cycle, and counts from 0.15. It's unlimited, as in chemical vapour deposition, if it's over 30 or if a dose of the precursor by itself still deposits over a quarter as much after 200 to 1,900 s of it, on the shared steps, which lack any traps or routes that this cycle's add. That deposit may then still be changing, by tenfold or more. What one reactant deposits otherwise is named at about that share, and etching is a net loss of the metal. Such rates assume an endless supply of gas. Self-limited growth needn't be saturated, since the cycle may clear the residues that stop a reactant by itself. A window is where growth is self-limited, the metal's share of the deposit is within 9 at.% of the film's, the precursor doesn't go on depositing with its residues, and no foreign solid is named. One is named only if it's favoured at the end of every dose (in unlimited growth, of the precursor's), among the elements and the incomplete set of compounds, nearly all binary, that were calculated. The face also has to hold over one atom a nm² of each of its foreign elements, even if only in whole ligands, so a solid may be favoured within a window too. Of several, the one that gains most for each of its atoms is named, though another may be more stable. Where the cycles swing, and no solid passes that test in all of them, one that passes it in over half of them is named. All four functionals put every checked deposition from a halide, a carbonyl or RuO4 too far uphill, by about half of its enthalpy's mean size, so a lack of growth, or etching, may be false even where they agree.", "doubt": "With no Hubbard U, rev-vdW-DF2 forms CoO from its elements with a static energy of -1.58 eV, 32% less in size than r²SCAN+rVV10's -2.33, so it may miss an oxide. The precursor's carbon has no sink in the model's main runs, so any that stays shuts the face, and limits the growth by assumption. A lack of deposition by the precursor alone, or a window's upper end, is therefore no sign that it's stable. In the other limit, if its carbon can also become graphite with no barrier, which may be too easy, the precursor alone first goes on depositing at 100 °C in rev-vdW-DF2. Only bare C atoms and chains become graphite, so any other fragments can jam the face, and delay that by over 100 K. Near or below the simulated amounts of C*, DFT's layers rebuild the face or react, so their saturation is unsure, and a real face may go on reacting.", "rev-vdW-DF2": {"outcomes": {"50 to 100 °C": "no growth of Co, with solid C favoured", "125 to 150 °C": "self-limited growth, with solid C favoured", "175 to 650 °C": "no growth of Co, with solid C favoured"}, "°C": [100, 150, 200, 250, 300, 350, 400], "Co in a cycle": [0, 0.21, 0.03, 0, 0, 0, 0], "Co from the precursor alone, with no sink for its carbon": [0, 0, 0, 0, 0, 0, 0], "Co from the precursor alone, if its residues can form solids, and its carbon graphite, with no barrier": [0.38, 13, 200, 3300, 31000, 150000, 150000], "still_changing_in_the_last_cycle": "75 °C", "earlier_cycles_that_did_grow_where_the_last_doesn't,_if_ten_or_more": {"100 °C": 21, "175 °C": 11}, "where_the_layer_swings_from_cycle_to_cycle_so_that_the_last_ones'_mean_is_given": "475 to 650 °C", "C left in broken ligands by its first dose": [7.3, 14, 14, 14, 14, 14, 14], "at_100_°C_where_the_cycles_give_no_growth": {"left_on_each_nm2": {"CHCCHCHC*": 4.1, "C*": 0.21, "H*": 0.057}, "most_limiting_step": "The face is still slowly filling with C, of which the doses remove less than they bring."}}, "r²SCAN+rVV10": {"outcomes": {"50 to 125 °C": "no growth of Co, with solid C favoured", "150 °C": "self-limited growth, with solid C favoured", "175 to 200 °C": "no growth of Co, with solid C favoured", "225 °C": "no growth of Co, with solid C favoured; the precursor by itself deposits more if its residues can form Co3C (which is unstable to its elements at 300 °C, and so stands for an impure film)", "250 to 350 °C": "unlimited growth, with solid C favoured; the precursor by itself deposits more if its residues can form Co3C (which is unstable to its elements at 300 °C, and so stands for an impure film)", "375 to 600 °C": "no growth of Co, with solid C favoured; the precursor by itself deposits more if its residues can form Co3C (which is unstable to its elements at 300 °C, and so stands for an impure film)", "625 to 650 °C": "unlimited growth, with solid C favoured; the precursor by itself deposits more if its residues can form Co3C (which is unstable to its elements at 300 °C, and so stands for an impure film)"}, "°C": [100, 150, 200, 250, 300, 350, 400], "Co in a cycle": [0, 1.0, 0, 3.5, 4.9, 3.8, 0], "Co from the precursor alone, with no sink for its carbon": [0, 0.021, 0.24, 2.0, 8.5, 14, 17], "the same if its residues can form solids": [0, 0.022, 0.29, 2.8, 12, 23, 30], "Co from the precursor alone, if its residues can form solids, and its carbon graphite, with no barrier": [0, 0.32, 8.5, 110, 1400, 13000, 80000], "still_changing_in_the_last_cycle": "150 to 175 °C", "earlier_cycles_that_did_grow_where_the_last_doesn't,_if_ten_or_more": {"175 °C": 71}, "C left in broken ligands by its first dose": [6.7, 10, 9.7, 9.7, 10, 10, 10], "at_125_°C_where_the_cycles_give_no_growth": {"left_on_each_nm2": {"C2H2*": 4.5, "H*": 1.4, "CCHCC*": 0.17, "CHCCHCHC*": 0.14}, "most_limiting_step": "CHC* → C2* + H*, in the dose and purge of Co(CH2CHCH2)(CO)3. Its barrier on the bare face is 1.28 eV. Made ten times faster both ways, it raises the growth a few cycles later from 0.054 to 0.49, the most of 17 tried that pile up no residue. Over the last 20 of 200 more cycles the mean growth is 0.43 with that haste, and 0.051 without."}}, "optB88-vdW": {"outcomes": {"50 to 125 °C": "no growth of Co, with solid C favoured", "150 to 200 °C": "self-limited growth, with solid C favoured", "225 to 650 °C": "no growth of Co, with solid C favoured"}, "°C": [100, 150, 200, 250, 300, 350, 400], "Co in a cycle": [0, 0.39, 1.8, 0, 0, 0, 0], "Co from the precursor alone, with no sink for its carbon": [0, 0, 0, 0, 0, 0, 0], "Co from the precursor alone, if its residues can form solids, and its carbon graphite, with no barrier": [0.075, 11, 78, 1800, 26000, 160000, 150000], "earlier_cycles_that_did_grow_where_the_last_doesn't,_if_ten_or_more": {"75 °C": 10}, "C left in broken ligands by its first dose": [8.7, 15, 14, 14, 14, 14, 14], "at_125_°C_where_the_cycles_give_no_growth": {"left_on_each_nm2": {"CHCCHCHC*": 4.1, "C*": 0.13}, "most_limiting_step": "The face is still slowly filling with C, of which the doses remove less than they bring."}}, "RPBE": {"outcomes": {"50 to 575 °C": "no growth of Co, with solid C favoured", "600 to 650 °C": "unlimited growth, with solid C favoured"}, "°C": [100, 150, 200, 250, 300, 350, 400], "Co in a cycle": [0.025, 0, 0, 0, 0, 0.013, 0.051], "Co from the precursor alone, with no sink for its carbon": [0.0054, 0.0064, 0.0079, 0.011, 0.014, 0.019, 0.027], "Co from the precursor alone, if its residues can form solids, and its carbon graphite, with no barrier": [0.0078, 0.72, 5.1, 5.6, 4.4, 3.6, 3.1], "still_changing_in_the_last_cycle": "125 °C", "earlier_cycles_that_did_grow_where_the_last_doesn't,_if_ten_or_more": {"150 °C": 10, "175 °C": 11, "200 °C": 10}, "C left in broken ligands by its first dose": [3.1, 3.5, 3.3, 3.3, 3.3, 3.2, 3.1], "at_400_°C_where_the_cycles_give_no_growth": {"left_on_each_nm2": {"C*": 2.9, "CCHCC*": 1.9, "C2*": 1.2}, "most_limiting_step": "chd* → cyclo[CH2CHCHCHCHCH]* + H*, in the dose and purge of chd. Its barrier on the bare face is 0.25 eV. Made ten times faster both ways, it raises the growth a few cycles later from 0.051 to 0.076, the most of 20 tried that pile up no residue. Over the last 20 of 200 more cycles the mean growth is 0.11 with that haste, and 0.051 without."}}, "rev-vdW-DF2, if every adsorbate crowds every other": {"50 to 450 °C": "no growth of Co, with solid C favoured", "475 to 650 °C": "no growth of Co, with solid C favoured; the precursor by itself deposits more if its residues can form Co3C (which is unstable to its elements at 300 °C, and so stands for an impure film)"}}, "one_simulated_cycle": {"about": "Cycle 100 of rev-vdW-DF2's simulation at 150 °C, on each nm². Only the largest amounts are given.", "doses": [{"dose": "Co(CH2CHCH2)(CO)3", "gases_given_off_less_taken_up": {"CO(g)": 0.64, "H2(g)": 0.33, "Co(CH2CHCH2)(CO)3(g)": -0.21, "CH2CCH2(g)": 0.01}, "left_after_its_purge": {"CHCCHCHC*": 3.6, "C*": 0.56, "CCHCHCCHC*": 0.24, "CCHCC*": 0.061}}, {"dose": "chd", "gases_given_off_less_taken_up": {"chd(g)": -14000000, "C6H6(g)": 14000000, "H2(g)": 14000000, "cyclo[CH2CH2CH2CH2CHCH](g)": 6.2, "C2H4(g)": 0.12}, "left_after_its_purge": {"CHCCHCHC*": 3.4, "C*": 0.52, "CCHCHC*": 0.37, "CCHCC*": 0.086, "CHC*": 0.059}}]}, "simulated_window_up_to_400_°C": {"rev-vdW-DF2": "none", "r²SCAN+rVV10": "none", "optB88-vdW": "none", "RPBE": "none", "agreement": "No functional has one.", "rev-vdW-DF2, if every adsorbate crowds every other": "none", "self-limited growth, without the window's other conditions": {"rev-vdW-DF2": "125 to 150 °C", "r²SCAN+rVV10": "150 °C", "optB88-vdW": "150 to 200 °C", "RPBE": "none"}}}